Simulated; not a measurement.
{"formula": "Sr2CrSnO6", "space_group": "C2/m", "property": "magnetic ordering temperature, exchange couplings and magnons", "method": {"name": "r²SCAN+U (U = 1 eV on Cr) fit to collinear orders' energies, with a classical Monte Carlo", "program": "The DFT code and UppASD 6.0.2", "known_error": "On oxides and fluorides with a U it was mostly too low, and came within a quarter of the measured ordering temperature for 7 of 9 in our first test but only 1 of 11 in a second, where it gave 0.1 to 2 times the measured one, and it was far too high for a ferromagnetic iodide."}, "notes": ["These values belong to the calculated collinear order, which may well not be the real one, and another order would have others.", "The couplings are from the energies of collinear orders, with the relaxed crystal held. 14 runs were made, in cells of up to 40 atoms. The k-meshes have 48 to 81 points.", "The model leaves out anisotropy, which can hold a collinear order against a small gain.", "The Curie–Weiss temperature is much rougher than an ordering temperature, and can have the wrong sign where couplings compete.", "A coupling's neighbours are the number of such pairs that an atom of its first site has, on average.", "With the same couplings, quantum spins S would have mean-field and Curie–Weiss temperatures (S + 1)/S times as large as these classical ones.", "With a U the couplings and magnons may still be too strong. Classical spins order too low, which can hide that in the temperature.", "The values leave out spin–orbit coupling.", "The remaining notes are on the crystal's structure and ground state.", "r²SCAN+U can choose the wrong magnetic order, or give one to a crystal that really has none.", "With a U, an order of the d orbitals can distort a crystal far more than it really does."], "caution": "Some of these results are doubtful; see the notes after them.", "values": {"curie_temperature_K": null, "mean_field_temperature_K": null, "curie_weiss_temperature_K": 5.2, "model_keeps_the_order": false, "magnon_bandwidth_meV": null, "mean_spins_with_what_they_induce_μB": {"Cr": 2.0}, "chief_couplings": [{"pair": "Cr–Cr", "distance_Å": 5.57, "neighbours": 2, "J_meV": 0.84}, {"pair": "Cr–Cr", "distance_Å": 5.57, "neighbours": 4, "J_meV": 0.04}, {"pair": "Cr–Cr", "distance_Å": 5.6, "neighbours": 4, "J_meV": -0.14}, {"pair": "Cr–Cr", "distance_Å": 7.85, "neighbours": 4, "J_meV": 0.01}]}, "structure": {"cell": {"a": 9.666, "b": 5.528, "c": 5.58, "beta": 124.83}, "sites": [["Sr", "4i", 0.2509, 0, 0.7535], ["Cr", "2a", 0, 0, 0], ["Sn", "2d", 0, 0.5, 0.5], ["O", "4i", 0.2466, 0, 0.298], ["O", "8j", 0.0268, 0.241, 0.7879]], "relaxed_in": "r²SCAN+U (U = 1 eV on Cr)", "starting_structure": "a calculated one from the Alexandria database"}, "ground_state": {"method": "r²SCAN+U", "program": "dft", "energy_above_hull_meV_per_atom": 51, "magnetic_order": "ferromagnetic"}, "notes_on_the_results": {"notes": ["They are fitted to E = −Σ J e·e over pairs of unit vectors, so a positive J favours parallel spins. There are 5 couplings, out to 7.9 Å, which take in those of longer bonds. Of the couplings, 1 is too small to tell from none, and taken as none. The fit misses the energies by 0.02 meV per spin, where those energies span 2.3 meV per spin. One of the orders lies 0.40 meV per spin below the calculated order.", "All of one atom's couplings add up to: Cr +1.33 meV.", "Cooled in UppASD, the model ends in another collinear order, 0.38 meV per spin below this order. That gain is 36.4% of the cooled state's energy. In that state the Cr–Cr pairs at 5.57 Å that are parallel in this order have a mean cosine of −0.33, and the Cr–Cr pairs at 5.60 Å that are parallel in this order have a mean cosine of −1.00.", "In a classical Monte Carlo (UppASD) the cooled state orders at 4.3 K, against 8.1 K in mean field. Since that state isn't the collinear order that was calculated, neither of its temperatures is given as a value.", "The remaining notes are on the crystal's structure and ground state.", "The crystal's relaxation began in space group Fm-3m with 10 atoms in the primitive cell, and didn't keep that symmetry.", "In our tests on oxides of tetravalent or pentavalent Cr, so narrow a gap in r²SCAN with a U was typically a quarter of HSE06's. So it may be several times too narrow, though the only one that we could set against measurement was too wide."]}, "run_times": {"this_property": ["r²SCAN+U single point, 14 runs (spin-polarised): from 13 s (20 atoms, 81 k-points) to 76 s (40 atoms, 48 k-points) on 16 vCPUs (AMD EPYC), summing to 8.7 min.", "UppASD, classical Heisenberg Monte Carlo temperature scan with the model's ground state (2 spins and 14 couplings per cell, supercells of some thousands of spins): 39 s on 16 vCPUs (AMD EPYC).", "Together these used 2.5 vCPU-hours."]}}